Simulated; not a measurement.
{"formula": "AgVTeO6", "space_group": "P-31c", "property": "Bader charges", "method": {"name": "r²SCAN, with Bader's analysis of the density", "program": "our DFT code", "known_error": "In our tests on over 100 crystals, our DFT code's and VASP's mean charges of an element differed by 0.01 e in the median, and by about 0.3 e at most, in perchlorates, where our DFT code's match a calculation with all the electrons."}, "notes": ["A Bader charge is not an oxidation state: in a salt it's usually smaller, and in an alloy it also counts how the atoms share the space.", "Our own script averages the atoms' charges, and gives any maximum of the density on a bond between two like atoms of a non-metal or metalloid to those atoms.", "The values leave out spin–orbit coupling.", "The remaining notes are on the crystal's structure and ground state.", "r²SCAN puts Cu's and Ag's filled d levels too high, so such a compound's gap is typically 0.8 to 1.5 eV too narrow, and can close."], "structure": {"cell": {"a": 5.098, "c": 10.062}, "sites": [["Ag", "2b", 0, 0, 0], ["V", "2c", "1/3", "2/3", 0.25], ["Te", "2d", "2/3", "1/3", 0.25], ["O", "12i", 0.0067, 0.3863, 0.1445]], "relaxed_in": "r²SCAN", "starting_structure": "a calculated one from the Alexandria database"}, "values": {"mean_charges_e": {"Ag": 0.88, "V": 2.34, "Te": 3.4, "O": -1.1}, "mean_basin_volumes_Å3": {"Ag": 17.7, "V": 6.3, "Te": 8.8, "O": 13.4}}, "ground_state": {"method": "r²SCAN", "program": "our DFT code", "energy_above_hull_meV_per_atom": 36, "magnetic_order": "none"}, "run_times": {"this_property": ["Our DFT code, r²SCAN single point with Bader charges (18 atoms, 256 k-points): 29 s on 4 vCPUs (AMD EPYC)."]}}